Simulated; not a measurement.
{"formula": "MgCo2P2", "space_group": "I4/mmm", "property": "relaxed structure and formation energy", "method": {"name": "r²SCAN", "program": "dft", "known_error": "On magnetic metals in our tests, it missed measured formation enthalpies by 0.08 eV per atom and volumes by 2% on average. Its competing phases and elements may have used any of our builds. Put on one zero, their energies agreed within 0.13 meV per atom in nine of ten, but about one magnetic run in fifty ended in another state."}, "notes": ["A learned potential took the relaxation's first steps, and DFT finished it. No distortion of lower symmetry was looked for, except any that an order of spins or orbitals brings, so the crystal may be unstable against one.", "The hull is built from a list of measured and predicted phases of these elements, in the same method. Most of those were relaxed by a learned potential and then loosely by DFT, which in a few left the potential's cell as it was.", "In our tests the cohesive energies of 22 transition metals missed by 0.4 eV per atom on average, and a compound carries its elements' errors in proportion.", "The states at the Fermi level are averaged over about 0.1 eV.", "The formation energy is relative to hcp Mg, ferromagnetic fcc Co (lower in r²SCAN than its usual form) and black P (measured enthalpies usually start from red P or else from white P, which lies higher).", "Our list of phases has no other structure of this formula, so none was compared.", "r²SCAN puts the magnetic metals Cr, Fe and Co too low in energy beside many of their compounds, so one that has been made can seem unstable, most of all where that element is among its competing phases. In our tests, the formation energies of CoSb, Co₂P, Zr₂Co, HfCo₂, FeGe, FeSi and Cr₃Si lay about 0.1 to 0.2 eV per atom above measured ones, but those of Pt's alloys with Cr or Fe (CrPt₃, FePt, FePt₃ and Fe₃Pt) lay about as far below.", "r²SCAN can give a metal moments that are too large, or that the real one lacks, and can choose the wrong order."], "caution": "Some of these results are doubtful; see the notes after them.", "structure": {"cell": {"a": 3.769, "c": 8.935}, "sites": [["Mg", "2a", 0, 0, 0], ["Co", "4d", 0, 0.5, 0.25], ["P", "4e", 0, 0, 0.3761]], "relaxed_in": "r²SCAN", "before_relaxation": {"source": "a calculated one from the Open Quantum Materials Database", "space_group": "I4/mmm", "cell": {"a": 3.766, "c": 8.991}, "sites": [["Mg", "2a", 0, 0, 0], ["Co", "4d", 0, 0.5, 0.25], ["P", "4e", 0, 0, 0.3781]]}}, "values": {"formation_energy_eV_per_atom": -0.579, "energy_above_hull_meV_per_atom": 24, "cohesive_energy_eV_per_atom": 4.17, "band_gap_eV": 0.0, "states_at_fermi_level_per_eV_per_atom": 0.33, "unenhanced_sommerfeld_coefficient_mJ_per_K2_per_mol_of_atoms": 0.77, "density_g_per_cm3": 5.34, "volume_Å3_per_atom": 12.69, "magnetic_order": "antiferromagnetic", "kind_of_order_is_decided_in_this_method": false, "net_moment_μB_per_formula_unit": 0.0, "dimensions_of_bonding": 3, "is_polar": false, "nearest_neighbours_Å": {"Co–P": 2.2, "Mg–P": 2.89}, "neighbours": {"Mg": "8 P at 2.89 Å [2 more P at 3.36 Å]", "Co": "4 P at 2.20 Å and 4 Co at 2.66 Å [CoP₄ tetrahedron, angles 105 to 118°]", "P": "4 Co at 2.20 Å, 1 P at 2.21 Å and 4 Mg at 2.89 Å"}, "shortest_distances_of_other_pairs_Å": {"Mg–Co": 2.92, "Mg–Mg": 3.77}, "lowest_mixture_of_other_formulas": [{"formula": "MgCo6P4", "space_group": "P-6m2", "share_of_atoms": 0.55, "formation_energy_eV_per_atom": -0.538, "structure_is_from": "the Materials Project"}, {"formula": "Mg3P2", "space_group": "Ia-3", "share_of_atoms": 0.25, "formation_energy_eV_per_atom": -0.824, "structure_is_from": "the Materials Project"}, {"formula": "CoP", "space_group": "Pnma", "share_of_atoms": 0.2, "formation_energy_eV_per_atom": -0.505, "structure_is_from": "the Materials Project"}], "energy_above_that_mixture_meV_per_atom": 24}, "notes_on_the_results": {"notes": ["Through its 8 P, Mg shares faces with 4 Mg, edges with 4 Mg and 8 Co, and corners with 16 Co. Through its 4 P, Co shares edges with 4 Mg and 4 Co, and corners with 8 Mg and 4 Co (Co–P–Co 118°).", "The relaxed crystal is itself among the listed phases, one built by analogy with a form of CaCo₂P₂.", "The magnetic order is undecided, since the lowest states are too close to rank with confidence."]}, "run_times": {"relaxation_and_ground_state": ["The learned potential PET-OMat, first guess at the structure, which DFT may not use (5 atoms): 13 s on 4 vCPUs (AMD EPYC).", "r²SCAN single point, 11 runs: from 5 s (5 atoms, 147 k-points, spin-polarised) to 17 s (5 atoms, 2,048 k-points, spin-polarised) on 4 vCPUs (AMD EPYC), summing to 1.8 min.", "r²SCAN single point, 7 runs (spin-polarised): from 7 s (10 atoms, 256 k-points, light settings) to 18 s (20 atoms, 512 k-points) on 16 vCPUs (AMD EPYC), summing to 81 s.", "r²SCAN relaxation (5 atoms, 600 k-points, spin-polarised, 6 steps): 13 s on 4 vCPUs (AMD EPYC).", "r²SCAN relaxation, 2 runs (10 atoms, 7×7×7 k-mesh, spin-polarised, 6 steps): 11 to 12 s each on 16 vCPUs (AMD EPYC).", "r²SCAN single point (5 atoms, 512 k-points, spin-polarised, light settings): 44 s on 4 vCPUs (AMD EPYC).", "r²SCAN single point with band energies (10 atoms, 1,024 k-points, bands at 178 k-points, spin-polarised): 17 s on 16 vCPUs (AMD EPYC).", "Together these used 44 vCPU-minutes."]}}